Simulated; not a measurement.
{"formula": "SrZn2(AsO4)2", "space_group": "P2_1/c", "property": "point defect", "of": {"defect": "Li on Sr's site"}, "method": {"name": "DD-RSH-CAM supercell at one k-point, with the atoms held where r²SCAN left them after a search in PBEsol, and corrected for its size", "program": "VASP 6.6.1, with our DFT code for the band gap and the permittivities, and pydefect 0.10.1 for the correction", "known_error": "Four deep acceptors' levels were 0.4 to 1.2 eV deeper than measured."}, "notes": ["Charges from +3 to −1 were calculated, in a supercell of 104 atoms whose images lie 12.4 Å apart. There, at one mean-value k-point, away from Γ, VASP relaxed 15 defect structures with PBEsol, and then, with r²SCAN, the best at each charge that the defect held. A relaxation stops, often at its first step in the second functional, once it is predicted to gain under 4 meV more in the first or 8 meV in the second, and that gain is counted. One that runs out of steps may have up to 50 meV left. The size correction (after Kumagai and Oba) uses a static permittivity of 7.1 to 7.6 by axis.", "VASP then ran DD-RSH-CAM on four of the defect's structures and on the perfect cell, with the atoms held. Those are the states that were stable in r²SCAN or might become so, and the hybrid hasn't tested any other charge. The valence-band top is the perfect cell's highest level, moved by r²SCAN's step from its k-point to the true top, and the gap of 7.7 eV is DD-RSH-CAM's by our DFT code. DD-RSH-CAM's share of exact exchange falls from 100% at short range to 35% at long range, which is the inverse of the crystal's electronic permittivity, and is half way between at 0.4 Å.", "This Li has no valence electron left to give once the defect's charge is −1, so at +1 the further holes are on the host's atoms. Only the nearest neighbours are listed, so longer bonds may be left out.", "The remaining notes are on the crystal's structure and ground state.", "The gap in r²SCAN is typically 20 to 30% too narrow, by our tests."], "caution": "Some of these results are doubtful; see the notes after them.", "values": {"host_band_gap_eV": 7.7, "stable_charges": [1, 0, -1], "transition_levels": [{"charges": "+1/0", "above_valence_band_eV": 2.54, "below_conduction_band_eV": 5.16}, {"charges": "0/-1", "above_valence_band_eV": 2.7, "below_conduction_band_eV": 5.0}]}, "structure": {"cell": {"a": 8.597, "b": 9.753, "c": 9.278, "beta": 92.06}, "sites": [["Sr", "4e", 0.2487, 0.0834, 0.1149], ["Zn", "4e", 0.0769, 0.6851, 0.0485], ["Zn", "4e", 0.4276, 0.0735, 0.7217], ["As", "4e", 0.0595, 0.0827, 0.7512], ["As", "4e", 0.4503, 0.7033, 0.062], ["O", "4e", 0.0195, 0.0647, 0.312], ["O", "4e", 0.0607, 0.6255, 0.6151], ["O", "4e", 0.0693, 0.2002, 0.6189], ["O", "4e", 0.2382, 0.0664, 0.8324], ["O", "4e", 0.2832, 0.6322, 0.0002], ["O", "4e", 0.4164, 0.2056, 0.5677], ["O", "4e", 0.4283, 0.6331, 0.6186], ["O", "4e", 0.4746, 0.1037, 0.3025]], "relaxed_in": "r²SCAN", "starting_structure": "a measured one from the Crystallography Open Database"}, "ground_state": {"method": "r²SCAN", "program": "our DFT code", "energy_above_hull_meV_per_atom": 0, "magnetic_order": "none"}, "notes_on_the_results": {"notes": ["As the Fermi level rises through the gap, the defect's charge goes from +1 to 0, then −1. (+1/0) lies 2.54 eV above the valence-band top and 5.16 eV below the conduction-band bottom. (0/−1) lies 2.70 eV above the valence-band top and 5.00 eV below the conduction-band bottom.", "Counting from the valence-band top, the study from r²SCAN's energies, in HSE06's gap of 5.1 eV, has (+1/0) unsettled at 0.36 eV; (0/−1) at 1.55 eV. That puts (0/−1) 3.52 eV below HSE06's conduction-band bottom. That study's energy at a charge of 0 isn't plain r²SCAN's, whose self-interaction tends to spread a carrier. The trapped hole's energy is taken from its orbital, as calculated in the same structure without that carrier.", "At a charge of −1, it has 3 O at 1.96 to 2.07 Å, where Sr had 7 O at 2.56 to 2.74 Å (of which 4 O are now 3.23 to 3.41 Å away), and lies 1.0 Å off the site. At a charge of 0, with one unpaired electron and 83% of the atoms' spin on one O, it has 3 O at 2.03 to 2.08 Å, where Sr had 7 O at 2.56 to 2.74 Å (of which 4 O are now 3.10 to 3.37 Å away), and lies 0.9 Å off the site. At a charge of +1, it has 3 O at 1.97 to 2.07 Å, where Sr had 7 O at 2.56 to 2.74 Å (of which 4 O are now 3.06 to 3.58 Å away), and lies 1.2 Å off the site, and 2 O atoms have moved 0.8 to 1.0 Å off their sites, and two O have formed a bond of 1.50 Å.", "At a charge of +1, DD-RSH-CAM leaves a force of 2.3 eV/Å, net of any in the perfect cell, on an atom, so that state might gain up to some tenths of an eV by relaxing. With self-interaction taken out, the study in r²SCAN traps a hole 1.55 eV from the valence-band top, at a charge of 0. Methods can differ by half an eV or more on such a carrier, even on one structure.", "The charge 0 is stable by only 0.08 eV, which is within this method's error, so it may not be stable at all. In the study in r²SCAN, the last hole at a charge of +1 is bound hardly more deeply, if at all, than one that traps itself in the perfect crystal, which gains 0.87 eV with its self-interaction avoided. So it may belong or pass to the host, and that charge may not be stable. In our tests on nine oxides of Zn, Cd or main-group metals, DD-RSH-CAM's gap was always wider than the measured one, by 0.7 eV on average. So this gap may be too wide, and levels may lie nearer one edge or both than is given."]}, "run_times": {"this_property": ["Our DFT code, r²SCAN DFPT permittivity and Born charges with their ground state (52 atoms, 16 k-points, further k-points of its own for the field's response): 70 s on 16 vCPUs (AMD EPYC).", "Our DFT code, RPA@r²SCAN dielectric matrix at one q-point with its ground state (52 atoms, 1 k-point, 3,243 empty bands, 100 eV screening cutoff): 3.5 min on 16 vCPUs (AMD EPYC).", "Our DFT code, DD-RSH-CAM single point (52 atoms, 8 k-points): 4.0 min on 32 vCPUs (AMD EPYC).", "Our DFT code, r²SCAN single point (52 atoms, 16 k-points): 14 s on 16 vCPUs (AMD EPYC).", "Our DFT code, HSE06 single point (52 atoms, 8 k-points): 3.6 min on 32 vCPUs (AMD EPYC).", "Our DFT code, r²SCAN single point with band energies (52 atoms, 36 k-points, bands at 4 k-points): 24 s on 16 vCPUs (AMD EPYC).", "Our DFT code, r²SCAN DFPT Γ-point phonons, permittivity and Born charges with their ground state (52 atoms, 16 k-points, further k-points of its own for the field's response): 5.8 min on 16 vCPUs (AMD EPYC).", "pydefect, finite-size charge corrections, 30 runs: 2 to 4 s each on 4 vCPUs, summing to 80 s.", "Its runs, timed or not, include those on the perfect crystal, and the semilocal search for the defect's structures."]}}